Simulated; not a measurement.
{"formula": "La12Ru6Sn", "space_group": "Im-3", "property": "relaxed structure and formation energy", "method": {"name": "r²SCAN", "program": "dft", "known_error": "On alloys and other crystals with few anions or none in our tests, it missed measured formation enthalpies by 0.05 eV per atom and volumes by 1.5% on average. Its competing phases and elements may have used any of our builds. Put on one zero, their energies agreed within 0.13 meV per atom in nine of ten, but about one magnetic run in fifty ended in another state."}, "notes": ["The values with spin–orbit coupling rest on a further run, with no atom moved. All the others leave it out.", "The hull is built from a list of measured and predicted phases of these elements, in the same method. Most of those were relaxed by a learned potential and then loosely by DFT, which in a few left the potential's cell as it was.", "In our tests the cohesive energies of 22 transition metals missed by 0.4 eV per atom on average, and a compound carries its elements' errors in proportion.", "The states at the Fermi level are averaged over about 0.1 eV.", "The formation energy is relative to double hcp La, hcp Ru and grey Sn.", "Our list of phases has no other structure of this formula, so none was compared.", "r²SCAN puts grey tin, the reference for Sn, about 0.1 eV per atom too far below white tin, the metal (against the real difference in Mehl et al., arXiv:2010.07168). So a metal's formation energy can be about 0.1 eV too high for each Sn atom, as our fit to measured intermetallics also finds, with a wide scatter. That changes its energy above the hull only where elemental Sn is a competing phase."], "structure": {"cell": {"a": 10.304}, "sites": [["La", "24g", 0, 0.1949, 0.3115], ["Ru", "12e", 0.1334, 0, 0.5], ["Sn", "2a", 0, 0, 0]], "relaxed_in": "r²SCAN", "before_relaxation": {"source": "a calculated one from the Alexandria database", "space_group": "Im-3", "cell": {"a": 10.311}, "sites": [["La", "24g", 0, 0.1917, 0.3088], ["Ru", "12e", 0.1324, 0, 0.5], ["Sn", "2a", 0, 0, 0]]}}, "values": {"formation_energy_eV_per_atom": -0.307, "energy_above_hull_meV_per_atom": 86, "cohesive_energy_eV_per_atom": 4.95, "band_gap_eV": 0.0, "states_at_fermi_level_per_eV_per_atom": 0.96, "unenhanced_sommerfeld_coefficient_mJ_per_K2_per_mol_of_atoms": 2.27, "density_g_per_cm3": 7.26, "volume_Å3_per_atom": 28.79, "magnetic_order": "none", "formation_energy_with_spin_orbit_eV_per_atom": -0.305, "band_gap_with_spin_orbit_eV": 0.0, "states_at_fermi_level_with_spin_orbit_per_eV_per_atom": 0.96, "dimensions_of_bonding": 3, "is_polar": false, "nearest_neighbours_Å": {"La–Ru": 2.63, "La–Sn": 3.79}, "neighbours": {"La": "3 Ru (1 at 2.63 and 2 at 3.11 Å), 10 La at 3.70 to 4.02 Å and 1 Sn at 3.79 Å [1 more Ru at 3.64 Å]", "Ru": "6 La (2 at 2.63 and 4 at 3.11 Å) and 1 Ru at 2.75 Å", "Sn": "12 La at 3.79 Å [icosahedron]"}, "lowest_mixture_of_other_formulas": [{"formula": "La2Ru", "space_group": "Pnma", "share_of_atoms": 0.632, "formation_energy_eV_per_atom": -0.319, "structure_is_from": "OQMD"}, {"formula": "La3RuSn", "space_group": "Pnma", "share_of_atoms": 0.263, "formation_energy_eV_per_atom": -0.632, "structure_is_by_analogy": true}, {"formula": "LaRu", "space_group": "P6_3/mmc", "share_of_atoms": 0.105, "formation_energy_eV_per_atom": -0.244, "structure_is_from": "OQMD"}], "energy_above_that_mixture_meV_per_atom": 86}, "notes_on_the_results": {"notes": ["DFT reaches this structure both by itself and after a learned potential has taken the relaxation's first steps. No distortion of lower symmetry was looked for, except any that an order of spins or orbitals brings, so the crystal may be unstable against one.", "No lower state came from starting with parallel or opposed spins."]}, "run_times": {"relaxation_and_ground_state": ["The learned potential PET-MAD, first guess at the structure, which DFT may not use (19 atoms): 14 s on 4 vCPUs (AMD EPYC).", "r²SCAN single point, 7 runs (19 atoms): from 22 s (4×4×4 k-mesh, light settings) to 2.3 min (3×3×3 k-mesh, spin-polarised) on 4 vCPUs (Intel Xeon), summing to 7.7 min.", "r²SCAN single point, 10 runs: from 15 s (19 atoms, 4×4×4 k-mesh, spin-polarised, light settings) to 72 s (38 atoms, 32 k-points, spin-polarised, light settings) on 16 vCPUs, summing to 5.5 min.", "r²SCAN relaxation (19 atoms, 5×5×5 k-mesh, 7 steps): 28 s on 16 vCPUs (Intel Xeon).", "r²SCAN relaxation (19 atoms, 3×3×3 k-mesh, 6 steps): 47 s on 4 vCPUs (Intel Xeon).", "r²SCAN single point with band energies (19 atoms, 5×5×5 k-mesh, bands at 35 k-points): 31 s on 16 vCPUs (Intel Xeon).", "r²SCAN single point with density of states (19 atoms, 32 k-points, 256-point k-mesh for the density of states): 9 s on 16 vCPUs (Intel Xeon).", "r²SCAN+SOC single point with density of states (19 atoms, 32 k-points, 256-point k-mesh for the density of states): 67 s on 16 vCPUs (Intel Xeon).", "Together these used 2.6 vCPU-hours."]}}